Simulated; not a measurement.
{"reaction": "SiH3(OEt) → SiH3(OH) + C2H4", "what": "Loss of an alkene from OEt in ethoxysilane, in the gas", "ligands": {"OEt": "ethoxo", "OH": "hydroxo"}, "about": "Each species is calculated as one uncharged molecule in vacuum, in its lowest form found, whatever its form in a real solid, liquid or vapour. Molecules are chosen to fill series, and some have never been made.", "series": ["Loss of an alkene from OEt in MH3(OEt), in the gas", "Loss of an alkene from X in SiH3X, in the gas", "Loss of an alkene from OEt in Si(OEt)Z3, in the gas"], "method": {"program": "The DFT code, in Gaussian basis sets, with all electrons and scalar relativity (X2C).", "structures": "Shapes, conformers and spins were searched with the learned potential OrbMol-v2. The lowest few of each spin were then relaxed in PBE0-D3(BJ), which also gave the harmonic vibrations. That used x2c-TZVPPall on C and H, and the energies' basis on other atoms.", "energies": "Single points on those structures, each with a search for lower electronic states, in x2c-TZVPPall (quadruple zeta from K on) with added diffuse functions, and with no counterpoise correction. Open shells are unrestricted, and so is a singlet where that lowers it. Each species has the spin that is lowest in ωB97M-V, which is the main method. ωB97M(2) is a double hybrid.", "CCSD(T)": "On restricted Hartree–Fock orbitals, in x2c-TZVPPall, plus MP2's change on going to x2c-QZVPPall with added diffuse functions. Hf to Hg instead have cc-pwCVTZ-PP and cc-pwCVQZ-PP, with core potentials. The valence is correlated, with any shells just under it, and the rest is frozen. It isn't extrapolated to a complete basis.", "thermal_terms": "An ideal gas at 1 bar, of rigid rotors with PBE0-D3(BJ)'s unscaled harmonic vibrations. The entropy of modes under about 100 cm⁻¹ is damped by Grimme's formula. Only one conformer counts, so entropies and free energies of floppy molecules are rough. All the methods share these terms, and the spin–orbit shift.", "charges_and_bond_orders": "Intrinsic charges and spin populations come from the DFT code's own form of intrinsic atomic orbitals, and bond orders are Wiberg–Mayer indices in similar orbitals.", "spin_orbit_coupling": "Only degenerate radicals' first-order lowering is counted, from their PBE0 orbitals, or for a free atom from the DFT code's built-in PBE atom."}, "check_against_measurements": "This kind of step is unchecked, as the check had no such case. On 16 measured enthalpies of reductive elimination (of H2, CH4, SiH4 or a halogen, mostly from groups 13 and 14), ωB97M-V is off by a mean of 11 kJ/mol (3.7%), and passes the marks that were set beforehand.", "check_of_the_search": "Of 139 random reactions that were searched again, with 2.5 times the effort and other random starts, 0 of 263 species and 2 of 32 saddles came out over 4 kJ/mol lower. The largest fall in a barrier was 41 kJ/mol (13%). The reaction enthalpies moved by a mean of 0.1 kJ/mol (0.04%). That leaves out 1 whose repeat hadn't ended.", "products_less_reactants": {"enthalpy_at_298_K_kJ_per_mol": {"ωB97M-V": 58.1, "PBE0-D3(BJ)": 70.3, "r²SCAN-D4": 64.0, "ωB97M(2)": 59.5, "CCSD(T)": 52.7}, "agreement": "The 5 values agree on its sign. They span 18 kJ/mol, or 30% of ωB97M-V's.", "its_parts_kJ_per_mol": {"ωB97M-V electronic energy": 70.1, "spin–orbit shift": 0.0, "PBE0-D3(BJ) zero-point energy": -15.7, "heating to 298 K": 3.7}, "PBE0-D3(BJ)_entropy_at_298_K_J_per_mol_K": 152, "ωB97M-V_Gibbs_energy_at_1_bar_kJ_per_mol": {"298 K": 13, "500 K": -20, "700 K": -52}, "D3(BJ)_dispersion's_part_of_PBE0's_value_kJ_per_mol": 6.4}, "barrier": {"path": "One step, in the reactant's spin, in which a hydrogen moves from the alkyl group's second carbon to the ligand's donor atom, whose bond to that group breaks. No other mechanism was searched, and one may be faster.", "search": "It's the lowest found in 16 tries with the learned potential OrbMol-v2, refined in PBE0-D3(BJ). It was followed downhill to both sides in PBE0-D3(BJ) too.", "check_against_measurements": "This kind of step is unchecked, as the check had no such case. A check on 9 measured activation energies (of β-hydride elimination from alkyls of B, Al and Ga, and of the decay of SiH4, Si2H6 and GeH4) missed its marks, as only 5 gave a saddle in PBE0. With ωB97M-V added for such saddles, 9 of the same cases give one, and ωB97M-V is off by a mean of 10 kJ/mol (6.3%), and most on Si2H6, whose saddle lies under its products. Its changes between like molecules are 83% off, and too few are clear for a verdict.", "from_the_separate_reactants_to_the_saddle_without_tunnelling": {"enthalpy_at_298_K_kJ_per_mol": {"ωB97M-V": 262.0, "PBE0-D3(BJ)": 257.5, "r²SCAN-D4": 242.4, "ωB97M(2)": 264.3, "CCSD(T)": 266.8}, "agreement": "The 5 values agree on its sign. They span 24 kJ/mol, or 9% of ωB97M-V's.", "its_parts_kJ_per_mol": {"ωB97M-V electronic energy": 283.3, "spin–orbit shift": 0.0, "PBE0-D3(BJ) zero-point energy": -21.5, "heating to 298 K": 0.2}, "PBE0-D3(BJ)_entropy_at_298_K_J_per_mol_K": 8, "ωB97M-V_Gibbs_energy_at_1_bar_kJ_per_mol": {"298 K": 260, "500 K": 258, "700 K": 256}, "D3(BJ)_dispersion's_part_of_PBE0's_value_kJ_per_mol": -0.8}, "saddle_in_PBE0-D3(BJ)": {"imaginary_wavenumber_cm⁻¹": 1842, "breaking": [{"bond": "C–H", "length_Å": 1.335, "order": 0.43}, {"bond": "O–C", "length_Å": 1.975, "order": 0.41}], "forming": [{"bond": "O–H", "length_Å": 1.33, "order": 0.32}], "moving_hydrogen's_intrinsic_charge_e": 0.35, "centre's_intrinsic_charge_e": 0.88, "atoms_Å": "Si 0.000 0.000 0.000; H -0.361 -0.806 1.199; H 1.346 -0.465 -0.456; H -0.978 -0.289 -1.083; C 1.542 3.518 0.024; C 1.524 2.634 1.108; O 0.022 1.601 0.350; H 2.334 3.426 -0.708; H 0.582 2.637 -0.268; H 1.090 4.495 0.140; H 2.222 1.808 1.167; H 0.984 2.862 2.016"}}, "rates": {"method": "Transition-state theory for this one path, with no tunnelling or recrossing. It's capped where the step or its reverse would outrun the collisions of hard spheres 5 Å across. It's the forward rate alone, in the high-pressure limit, so a small molecule at a reactor's pressure can be far slower, and a surface far faster. The rates aren't checked against measurements, and an error of 10 kJ/mol changes one 8-fold at 300 °C. The methods share their entropies, whose error can be tenfold too, and isn't in the spread.", "200 °C": {"log10_of_the_rate_per_s": {"ωB97M-V": -15.5, "PBE0-D3(BJ)": -15.0, "r²SCAN-D4": -13.4, "ωB97M(2)": -15.8, "CCSD(T)": -16.0}, "spread_across_methods_in_powers_of_ten": 2.7, "in_ωB97M-V": {"set_by": "the saddle", "ΔH_kJ_per_mol": 263, "log10_of_the_prefactor_of_exp(−ΔH/RT)_per_s": 13.5}}, "300 °C": {"log10_of_the_rate_per_s": {"ωB97M-V": -10.4, "PBE0-D3(BJ)": -10.0, "r²SCAN-D4": -8.6, "ωB97M(2)": -10.6, "CCSD(T)": -10.8}, "spread_across_methods_in_powers_of_ten": 2.2, "in_ωB97M-V": {"set_by": "the saddle", "ΔH_kJ_per_mol": 263, "log10_of_the_prefactor_of_exp(−ΔH/RT)_per_s": 13.6}}, "400 °C": {"log10_of_the_rate_per_s": {"ωB97M-V": -6.8, "PBE0-D3(BJ)": -6.4, "r²SCAN-D4": -5.2, "ωB97M(2)": -6.9, "CCSD(T)": -7.1}, "spread_across_methods_in_powers_of_ten": 1.9, "in_ωB97M-V": {"set_by": "the saddle", "ΔH_kJ_per_mol": 264, "log10_of_the_prefactor_of_exp(−ΔH/RT)_per_s": 13.7}}}, "species": [{"species": "SiH3(OEt)", "name": "ethoxysilane", "formula": "C2H8OSi", "spin": "singlet", "starts_relaxed": {"by the learned potential": 24, "by DFT, until clearly higher": 2}, "in_PBE0-D3(BJ)": {"bonds_to_the_centre": [{"ligand": "H", "count": 1, "distances_Å": {"Si–H": 1.479}, "bond_order": 0.95, "relaxed_force_constant_N_per_m": 290, "ligand's_intrinsic_charge_e": -0.13}, {"ligand": "H", "count": 2, "distances_Å": {"Si–H": 1.489}, "bond_order": 0.91, "relaxed_force_constant_N_per_m": 276, "ligand's_intrinsic_charge_e": -0.16}, {"ligand": "OEt", "count": 1, "distances_Å": {"Si–O": 1.642}, "bond_order": 0.79, "relaxed_force_constant_N_per_m": 470, "ligand's_intrinsic_charge_e": -0.45}], "angles_degrees": {"H–Si–H": [108, 110], "H–Si–O": [107, 111]}, "centre's_charge_e": {"intrinsic": 0.91, "Bader": 2.86}, "dipole_moment_D": 1.12, "highest_filled_level_eV": -8.11, "orbital_gap_eV": 7.93, "zero_point_energy_kJ_per_mol": 250.7, "entropy_at_298_K_J_per_mol_K": 325, "strongest_harmonic_infrared_bands_[cm⁻¹,km/mol]": [[950, 127], [983, 171], [1154, 235], [2196, 240], [2253, 104]], "atoms_Å": "Si 0.000 0.000 0.000; H -1.340 -0.482 -0.400; H 0.395 -0.595 1.307; H 1.016 -0.402 -1.012; C 0.594 3.884 0.494; C 1.006 2.434 0.476; O -0.103 1.635 0.109; H 0.242 4.193 -0.491; H -0.212 4.043 1.212; H 1.439 4.516 0.775; H 1.826 2.281 -0.238; H 1.372 2.130 1.465"}}, {"species": "SiH3(OH)", "name": "hydroxysilane", "formula": "H4OSi", "spin": "singlet", "starts_relaxed": {"by the learned potential": 24, "by DFT, until clearly higher": 3}, "in_PBE0-D3(BJ)": {"bonds_to_the_centre": [{"ligand": "H", "count": 3, "distances_Å": {"Si–H": 1.479}, "bond_order": 0.94, "relaxed_force_constant_N_per_m": 291, "ligand's_intrinsic_charge_e": -0.13}, {"ligand": "OH", "count": 1, "distances_Å": {"Si–O": 1.649}, "bond_order": 0.8, "relaxed_force_constant_N_per_m": 463, "ligand's_intrinsic_charge_e": -0.46}], "angles_degrees": {"H–Si–H": [108, 110], "H–Si–O": [106, 112]}, "centre's_charge_e": {"intrinsic": 0.92, "Bader": 2.87}, "dipole_moment_D": 1.28, "highest_filled_level_eV": -8.76, "orbital_gap_eV": 8.26, "zero_point_energy_kJ_per_mol": 100.8, "entropy_at_298_K_J_per_mol_K": 258, "strongest_harmonic_infrared_bands_[cm⁻¹,km/mol]": [[196, 96], [846, 185], [986, 173], [2205, 253], [2254, 96]], "atoms_Å": "Si 0.000 0.000 0.000; H -0.034 -1.278 -0.745; H -1.348 0.300 0.552; H 0.952 -0.102 1.139; O 0.478 1.142 -1.089; H 0.560 2.045 -0.787"}}, {"species": "C2H4", "name": "ethylene", "formula": "C2H4", "smiles": "C=C", "spin": "singlet"}], "run_times": ["search over shapes, conformers and spins, with the learned potential OrbMol-v2, 3 runs (6 to 12 atoms): 11 to 14 s each on 4 vCPUs (AMD EPYC).", "PBE0-D3(BJ) relaxations and vibrations, in the DFT code, 3 runs (6 to 12 atoms): 10 to 27 s each on 4 vCPUs (AMD EPYC).", "single points in four functionals, with PBE0's charges and bond orders, in the DFT code, 4 runs (6 to 12 atoms): 17 to 79 s each on 4 vCPUs (AMD EPYC).", "CCSD(T) in a triple-zeta basis, and MP2 in a quadruple-zeta one, in the DFT code, 2 runs (12 atoms): 21 to 35 s each on 8 vCPUs (AMD EPYC).", "CCSD(T) in a triple-zeta basis, and MP2 in a quadruple-zeta one, in the DFT code, 2 runs (6 atoms): 5 s each on 4 vCPUs (AMD EPYC).", "search for the saddle point, with the learned potential OrbMol-v2 (12 atoms): 120 s on 4 vCPUs (AMD EPYC).", "PBE0-D3(BJ) saddle search and vibrations, in the DFT code (12 atoms): 199 s on 4 vCPUs (AMD EPYC)."]}